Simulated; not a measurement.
{"formula": "AuHI", "space_group": "Fmmm", "property": "relaxed structure and formation energy", "method": {"name": "r²SCAN+rVV10", "program": "dft", "known_error": "On molecular and organic crystals with hydrogen in our tests, none with a Hubbard U, it put 14 formation energies 0.1 eV per atom below their measured enthalpies, and made volumes 5% too small, on average. Its competing phases and elements may have used any of our builds. Put on one zero, their energies agreed within 0.13 meV per atom in nine of ten, but about one magnetic run in fifty ended in another state."}, "notes": ["A learned potential took the relaxation's first steps, and DFT finished it. No distortion of lower symmetry was looked for, except any that an order of spins or orbitals brings, so the crystal may be unstable against one.", "The values with spin–orbit coupling rest on a further run, with no atom moved. All the others leave it out.", "The hull is built from a list of measured and predicted phases of these elements, in the same method. Most of those were relaxed by a learned potential and then loosely by DFT, which in a few left the potential's cell as it was.", "In our tests the cohesive energies of 22 transition metals missed by 0.4 eV per atom on average, and a compound carries its elements' errors in proportion.", "The formation energy leaves out zero-point energy, which matters with so much hydrogen.", "The formation energy is relative to fcc Au, H₂ molecules and solid I₂.", "Our list of phases has no other structure of this formula, so none was compared.", "In our tests on compounds of Rh, Ir, Pd, Pt or Au with oxygen or a halogen, the gap in r²SCAN+rVV10 was typically 30 to 50% narrower than HSE06's, which may itself be too wide."], "structure": {"cell": {"a": 6.516, "b": 6.653, "c": 12.819}, "sites": [["Au", "8g", 0.2093, 0, 0], ["H", "8i", 0, 0, 0.0836], ["I", "8i", 0, 0, 0.347]], "relaxed_in": "r²SCAN+rVV10", "before_relaxation": {"source": "a calculated one from the Alexandria database", "space_group": "Fmmm", "cell": {"a": 6.599, "b": 7.138, "c": 13.422}, "sites": [["Au", "8g", 0.21, 0, 0], ["H", "8i", 0, 0, 0.0804], ["I", "8i", 0, 0, 0.3534]]}}, "values": {"formation_energy_eV_per_atom": 0.001, "energy_above_hull_meV_per_atom": 24, "cohesive_energy_eV_per_atom": 2.53, "band_gap_eV": 1.73, "gap_is_direct": false, "least_direct_gap_eV": 2.57, "density_g_per_cm3": 7.77, "volume_Å3_per_atom": 23.16, "magnetic_order": "none", "formation_energy_with_spin_orbit_eV_per_atom": 0.008, "band_gap_with_spin_orbit_eV": 1.68, "least_direct_gap_with_spin_orbit_eV": 2.42, "dimensions_of_bonding": 1, "is_polar": false, "nearest_neighbours_Å": {"Au–H": 1.73, "Au–I": 2.73}, "neighbours": {"Au": "2 H at 1.73 Å (76° apart), 2 I at 2.73 Å and 1 Au at 2.73 Å [AuH₂I₂, flat, with angles of 76, 92, 96 and 172°]", "H": "2 Au at 1.73 Å (104° apart)", "I": "2 Au at 2.73 Å (88° apart)"}, "lowest_mixture_of_other_formulas": [{"formula": "AuI3", "space_group": "P2_1/c", "share_of_atoms": 0.444, "formation_energy_eV_per_atom": -0.049, "structure_is_by_analogy": true}, {"formula": "H2", "space_group": "I4/mmm", "share_of_atoms": 0.333, "formation_energy_eV_per_atom": -0.004, "structure_is_from": "the Materials Project"}, {"formula": "Au", "share_of_atoms": 0.222}], "energy_above_that_mixture_meV_per_atom": 24}, "notes_on_the_results": {"notes": ["Through its 2 H and 2 I, Au shares edges with 2 Au.", "The strongest bonds, judged by their lengths, form chains, and the shortest contact between those is Au–Au at 3.37 Å.", "No moments survive from a start with parallel spins.", "The band gap is indirect, from a point near k = (0.43, 0, 0) to the zone-boundary point k = (1, 0, 0). The least direct gap lies at the zone-boundary point k = (0, 0, 1). Here k is in the reciprocal axes of the conventional cell."]}, "run_times": {"relaxation_and_ground_state": ["The learned potential PET-MAD, first guess at the structure, which DFT may not use (6 atoms): 13 s on 4 vCPUs (AMD EPYC).", "r²SCAN+rVV10 single point, 2 runs (6 atoms): 7 s (45 k-points) and 9 s (75 k-points, spin-polarised) on 4 vCPUs (Intel Xeon).", "r²SCAN+rVV10 relaxation, 2 runs (6 atoms, 75 k-points): 8 s (2 steps) and 15 s (8 steps) on 4 vCPUs (Intel Xeon).", "r²SCAN+rVV10 relaxation (6 atoms, 256 k-points, 7 steps): 8 s on 16 vCPUs (Intel Xeon).", "r²SCAN+rVV10 single point with band energies, 2 runs (6 atoms, 75 k-points): 8 s (bands at 25 k-points) and 18 s (bands at 88 k-points) on 4 vCPUs (Intel Xeon).", "r²SCAN+rVV10+SOC single point with band energies (6 atoms, 45 k-points, bands at 10 k-points): 10 s on 4 vCPUs (Intel Xeon).", "Together these used 8.0 vCPU-minutes."]}}